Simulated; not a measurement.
{"material": "amorphous Hf₄₀Si₃₄Al₂₆ oxide", "nominal_atomic_percent": {"Al": 9.06, "Hf": 13.94, "O": 65.16, "Si": 11.85}, "how_its_cells_were_made": "The learned potential PET-MAD-S 1.6 cooled 6 melts of about 100 atoms (starting temperature 3900 to 4400 K) at 85 to 98 K/ps, with its pressure corrected to DFT's, to 45% of their starting temperature, and then to 300 K in a few ps. VASP, in r²SCAN+rVV10 without spin, then relaxed each glass's atoms and volume at 0 K. Springs kept the hot anions from pairing. So fast a quench leaves more disorder than a real glass has, and the composition may really crystallise or unmix.", "cells": 6, "density": {"method": "The volume that VASP's r²SCAN+rVV10 gave after the learned potential's quench.", "known_error": "It was 4% from the measured density (root mean square) in 45 oxide glasses and dense films.", "g_per_cm3": 5.43}, "thermal_conductivity": {"method": "Calculated by the harmonic theory of Allen and Feldman, in r²SCAN+rVV10 without spin, by our plane-wave PAW DFT code. That relaxed each cell's atoms again at its volume, to 0.003 eV/Å, and found its force constants by perturbation theory, at 500 eV and Γ. They were interpolated to 4×4×4 wavevectors, with the long-ranged forces of the Born charges. A mode's diffusivity sums its couplings to the others by the heat flux, and we gave that sum's delta function a Gaussian's standard deviation of 1.3 to 1.4 meV, which is four spacings of the lower half of the modes. The modes have Bose–Einstein statistics, and the structure is frozen at every temperature. Anharmonicity, the long free paths of sound waves, any electrons' heat and a film's interfaces are left out.", "known_error": "It usually reads low, and it failed its check on films. For about 55 bulk oxide glasses at room temperature, it gave a median 0.8 of the measured value, and 0.65 to 1.1 for eight in ten. About a quarter of those were measured as diffusivities, which we multiplied by our own heat capacities. For 19 oxide and nitride films the median was 0.8 too, but that range was 0.5 to 1.6, and it predicted the changes between one laboratory's films no better than assuming none. In–Zn and In–Ga–Zn oxides read 0.45 to 0.75, and no oxide of Hf or Zr could be checked. Other temperatures are nearly unchecked, and the cold values can be much lower still, as Si₃N₄'s was at 100 K.", "numerical_tests": "In tests on three to fourteen oxide cells each, other k-points, a higher cutoff or HSE06 moved the value at 300 K by under 2%. Twice the atoms moved Al₂O₃'s by 2%, and SiO₂'s by −1 ± 8%. VASP's force constants, with our own sum, agreed within 3% in two cells.", "at_300_k_w_per_m_k": 0.725, "its_standard_error_over_the_cells": 0.007, "by_cell_at_300_k_w_per_m_k": {"1": 0.727, "2": 0.721, "3": 0.72, "4": 0.7, "5": 0.75, "6": 0.73}, "thermal_diffusivity_at_300_k_mm2_per_s": 0.328, "by_temperature_w_per_m_k": {"100 K": 0.347, "150 K": 0.486, "200 K": 0.59, "250 K": 0.667, "300 K": 0.725, "400 K": 0.802, "500 K": 0.849, "600 K": 0.879}}, "minimum_thermal_conductivity": {"method": "Cahill and Pohl's formula, for comparison, with the speeds of sound from Voigt's averages of VASP's r²SCAN+rVV10 elastic constants. For those a learned potential proposed how the ions follow a strain.", "known_error": "For about 75 oxides and nitrides, the value at 300 K was a median 1.0 times the measured one, and 0.7 to 1.6 for eight in ten. Such cells' Young's moduli average about a fifth under the measured ones, so the speeds are probably a tenth low.", "longitudinal_and_transverse_speeds_km_per_s": [5.09, 2.81], "at_300_k_w_per_m_k": 0.98, "at_high_temperature_w_per_m_k": 1.1}, "thermodynamics": {"method": "Our harmonic sums over the same r²SCAN+rVV10 modes of our DFT code, at constant volume.", "known_error": "They weren't checked against measurements. They leave out anharmonicity, expansion, the glass transition and the configurational entropy.", "heat_capacity_j_per_g_k": {"100 K": 0.155, "150 K": 0.239, "200 K": 0.308, "250 K": 0.364, "300 K": 0.408, "400 K": 0.47, "500 K": 0.509, "600 K": 0.534}, "vibrational_entropy_at_300_k_j_per_k_and_mole_of_atoms": 16.7, "zero_point_energy_mev_per_atom": 85.9}, "vibrations": {"method": "Our sums over the same harmonic r²SCAN+rVV10 modes and Allen–Feldman diffusivities of our DFT code, with the cells pooled. A participation ratio is 1 where all atoms share a mode's energy equally.", "known_error": "They weren't checked against measurements. In four cells of various glasses, VASP's wavenumbers agreed within about 5 cm⁻¹ (root mean square). So small a cell describes the lowest band poorly, and overstates a localised mode's participation ratio.", "columns": ["per cent of the modes", "their mean diffusivity in mm²/s", "per cent of the conductivity at 300 K", "their mean participation ratio at Γ", "per cent of the infrared intensity at Γ, by the Born charges of every cell"], "by_wavenumber_per_cm": {"0 to 100": [7.4, 0.588, 19.6, 0.18, 0.6], "100 to 200": [14.6, 0.379, 24.0, 0.32, 2.9], "200 to 300": [14.0, 0.321, 18.2, 0.41, 5.9], "300 to 400": [13.2, 0.298, 14.2, 0.4, 9.9], "400 to 500": [11.9, 0.264, 9.8, 0.36, 12.4], "500 to 600": [10.0, 0.243, 6.4, 0.3, 11.7], "600 to 700": [7.2, 0.223, 3.5, 0.23, 10.7], "700 to 800": [5.0, 0.174, 1.5, 0.18, 8.4], "800 to 900": [5.1, 0.159, 1.1, 0.13, 11.1], "900 to 1000": [5.4, 0.149, 0.8, 0.12, 11.4], "1000 to 1100": [4.3, 0.197, 0.6, 0.1, 9.9], "1100 to 1200": [1.7, 0.223, 0.2, 0.06, 4.9], "1200 to 1300": [0.2, 0.031, 0.0, 0.02, 0.2]}}, "dielectric_response": {"method": "Perturbation theory in r²SCAN+rVV10 by our DFT code, on a shifted 2×2×2 mesh, with the ions' part from the harmonic modes at Γ. One soft mode can dominate that part in a cell, so these are medians over every cell.", "known_error": "These weren't themselves checked against measurements. In 356 oxide cells both constants were a median 2% above those of a method in VASP, whose static constant erred by about 25% against measured oxides. That one was 1.6 to 1.8 times too high for five of nine films with much La or Zr, and only 0.4 to 0.6 of the four highest measured constants, those of Nb₂O₅, SrTa₂O₆, LaLuO₃ and a bismuth borate.", "electronic_dielectric_constant": 3.19, "static_dielectric_constant": 10.1, "mean_born_charges_e": {"Al": 2.89, "Hf": 4.62, "O": -2.01, "Si": 3.45}}, "run_times": ["r²SCAN+rVV10 relaxation, perturbation theory with a field and Allen–Feldman sums in our DFT code, 6 runs (98 to 103 atoms): 539 to 656 s each on 16 vCPUs (AMD EPYC, Intel Xeon)."]}